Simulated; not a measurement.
{"series": "Mo adatoms at a B step (with a triangular microfacet) of metals' close-packed faces", "what_changes": "the substrate's metal", "about": "These values are gathered from the members' own records, and the series may have further members that aren't given here. A pair of members is compared in the methods that have both. The methods disagree on it if two put it in opposite orders, each by more than any stated margin, and it's otherwise too close to tell if one is within that margin. Signs are counted likewise. A percentage is null where the mean size is within the margin. Agreement between methods doesn't show that they're right.", "quantities": [{"quantity": "barrier for hopping along the step's foot, in eV", "methods_and_checks": ["Plane-wave PAW in the DFT code. Sites and paths were searched on a learned potential that was corrected to each member's first method, and were converged in every semilocal one, while any hybrid's values are single points. The steps lie only four to six rows apart, and wider terraces weren't tried. That, the slab's thinness and its k-mesh can each move a small value by a large part of itself. A barrier for hopping is the highest saddle on the lowest route that was found from the adatom's lowest site to a copy of it, less that site's energy. Against 5 measured barriers along steps, r²SCAN+rVV10's median error is 35% (0.27 eV), and against 10 measured Ehrlich–Schwoebel barriers it is 0.15 eV (120% of their mean size), with 0.68 eV the worst. PBEsol's are 39% and 136%, and RPBE's 30% and 98%. Always guessing the median measured value would err by 18% and 0.05 eV (44%), so both miss our marks. It was noticed afterwards that one measured descent probably counts from a trap at the step's brink. Counted so, r²SCAN+rVV10's median error falls to 0.10 eV (85%), which still misses. Real steps have kinks, at which descent can be easier."], "members": [{"member": "Mg(0001)", "note": "Its own record lists a doubt, and the adatom is only metastable on the surface.", "r²SCAN+rVV10": 0.165, "PBEsol": 0.158, "RPBE": 0.184}, {"member": "Co(0001)", "note": "Its own record lists a doubt.", "RPBE": 0.301, "r²SCAN+rVV10": 0.204}, {"member": "fcc Co(111)", "note": "Its own record lists a doubt, and the adatom is only metastable on the surface.", "RPBE": 0.048, "r²SCAN+rVV10": 0.124}, {"member": "Cu(111)", "note": "Its own record lists a doubt, and the adatom is only metastable on the surface.", "r²SCAN+rVV10": 0.21, "PBEsol": 0.252, "RPBE": 0.209}, {"member": "Ru(0001)", "note": "Its own record lists a doubt.", "PBEsol": 0.744, "r²SCAN+rVV10": 0.741, "RPBE": 0.689}, {"member": "Rh(111)", "note": "Its own record lists a doubt, and the adatom is only metastable on the surface.", "PBEsol": 0.554, "r²SCAN+rVV10": 0.529, "RPBE": 0.45}, {"member": "Pd(111)", "note": "Its own record lists a doubt, and the adatom is only metastable on the surface.", "PBEsol": 0.387, "r²SCAN+rVV10": 0.438, "RPBE": 0.214}, {"member": "Ag(111)", "note": "Its own record lists a doubt, and the adatom is only metastable on the surface.", "r²SCAN+rVV10": 0.273, "PBEsol": 0.32, "RPBE": 0.249}, {"member": "Re(0001)", "r²SCAN+rVV10": 0.302, "PBEsol": 0.299, "RPBE": 0.273}, {"member": "Os(0001)", "r²SCAN+rVV10": 0.789, "PBEsol": 0.821, "RPBE": 0.75}, {"member": "Ir(111)", "note": "Its own record lists a doubt, and the adatom is only metastable on the surface.", "r²SCAN+rVV10": 0.804, "PBEsol": 0.852, "RPBE": 0.743}, {"member": "Pt(111)", "note": "Its own record lists a doubt, and the adatom is only metastable on the surface.", "PBEsol": 0.702, "r²SCAN+rVV10": 0.642, "RPBE": 0.499}, {"member": "Au(111)", "note": "Its own record lists a doubt, and the adatom is only metastable on the surface.", "r²SCAN+rVV10": 0.413, "PBEsol": 0.519}], "agreement": {"margin": 0.02, "RPBE against r²SCAN+rVV10": {"on_each_member's_sign": {"agree": 12, "disagree": 0}, "on_each_pair's_order": {"agree": 58, "disagree": 5, "too_close_to_tell": 3}, "mean_difference": -0.051, "mean_absolute_difference_as_percent_of_the_mean_size": 16.2, "mean_absolute_difference_in_changes_between_members_as_percent_of_their_mean_size": 29.6}, "PBEsol against r²SCAN+rVV10": {"on_each_member's_sign": {"agree": 11, "disagree": 0}, "on_each_pair's_order": {"agree": 52, "disagree": 2, "too_close_to_tell": 1}, "mean_difference": 0.0275, "mean_absolute_difference_as_percent_of_the_mean_size": 8.0, "mean_absolute_difference_in_changes_between_members_as_percent_of_their_mean_size": 17.0}}}, {"quantity": "Ehrlich–Schwoebel barrier, by a hop, in eV", "methods_and_checks": ["Plane-wave PAW in the DFT code. Sites and paths were searched on a learned potential that was corrected to each member's first method, and were converged in every semilocal one, while any hybrid's values are single points. The steps lie only four to six rows apart, and wider terraces weren't tried. That, the slab's thinness and its k-mesh can each move a small value by a large part of itself. An Ehrlich–Schwoebel barrier is the descent's saddle less that of the terrace's hop. Against 5 measured barriers along steps, r²SCAN+rVV10's median error is 35% (0.27 eV), and against 10 measured Ehrlich–Schwoebel barriers it is 0.15 eV (120% of their mean size), with 0.68 eV the worst. PBEsol's are 39% and 136%, and RPBE's 30% and 98%. Always guessing the median measured value would err by 18% and 0.05 eV (44%), so both miss our marks. It was noticed afterwards that one measured descent probably counts from a trap at the step's brink. Counted so, r²SCAN+rVV10's median error falls to 0.10 eV (85%), which still misses. Real steps have kinks, at which descent can be easier."], "members": [{"member": "Mg(0001)", "note": "Its own record lists a doubt, and the adatom is only metastable on the surface.", "r²SCAN+rVV10": 0.359, "RPBE": 0.277}, {"member": "Co(0001)", "note": "Its own record lists a doubt.", "RPBE": 0.62, "r²SCAN+rVV10": 0.444}, {"member": "fcc Co(111)", "note": "Its own record lists a doubt, and the adatom is only metastable on the surface.", "RPBE": 0.639, "r²SCAN+rVV10": 0.613}, {"member": "Cu(111)", "note": "Its own record lists a doubt, and the adatom is only metastable on the surface.", "r²SCAN+rVV10": 0.588, "PBEsol": 0.71, "RPBE": 0.515}, {"member": "Ru(0001)", "note": "Its own record lists a doubt.", "PBEsol": 0.618, "r²SCAN+rVV10": 0.562, "RPBE": 0.508}, {"member": "Rh(111)", "note": "Its own record lists a doubt, and the adatom is only metastable on the surface.", "PBEsol": 0.805, "r²SCAN+rVV10": 0.639, "RPBE": 0.675}, {"member": "Pd(111)", "note": "Its own record lists a doubt, and the adatom is only metastable on the surface.", "PBEsol": 1.124, "r²SCAN+rVV10": 0.688, "RPBE": 0.832}, {"member": "Ag(111)", "note": "Its own record lists a doubt, and the adatom is only metastable on the surface.", "r²SCAN+rVV10": 0.424, "PBEsol": 0.513, "RPBE": 0.344}, {"member": "Re(0001)", "r²SCAN+rVV10": 1.139, "PBEsol": 1.116, "RPBE": 1.003}, {"member": "Os(0001)", "r²SCAN+rVV10": 0.246, "PBEsol": 0.306, "RPBE": 0.197}, {"member": "Ir(111)", "note": "Its own record lists a doubt, and the adatom is only metastable on the surface.", "r²SCAN+rVV10": 0.17, "PBEsol": 0.219, "RPBE": 0.134}, {"member": "Pt(111)", "note": "Its own record lists a doubt, and the adatom is only metastable on the surface.", "PBEsol": 0.657, "r²SCAN+rVV10": 0.369, "RPBE": 0.564}, {"member": "Au(111)", "note": "Its own record lists a doubt, and the adatom is only metastable on the surface.", "r²SCAN+rVV10": 0.341, "PBEsol": 0.382}], "agreement": {"margin": 0.02, "RPBE against r²SCAN+rVV10": {"on_each_member's_sign": {"agree": 12, "disagree": 0}, "on_each_pair's_order": {"agree": 57, "disagree": 5, "too_close_to_tell": 4}, "mean_difference": 0.00558, "mean_absolute_difference_as_percent_of_the_mean_size": 17.4, "mean_absolute_difference_in_changes_between_members_as_percent_of_their_mean_size": 45.2}, "PBEsol against r²SCAN+rVV10": {"on_each_member's_sign": {"agree": 10, "disagree": 0}, "on_each_pair's_order": {"agree": 42, "disagree": 2, "too_close_to_tell": 1}, "mean_difference": 0.128, "mean_absolute_difference_as_percent_of_the_mean_size": 25.7, "mean_absolute_difference_in_changes_between_members_as_percent_of_their_mean_size": 47.3}}}, {"quantity": "Ehrlich–Schwoebel barrier, by exchange, in eV", "methods_and_checks": ["Plane-wave PAW in the DFT code. Sites and paths were searched on a learned potential that was corrected to each member's first method, and were converged in every semilocal one, while any hybrid's values are single points. The steps lie only four to six rows apart, and wider terraces weren't tried. That, the slab's thinness and its k-mesh can each move a small value by a large part of itself. An Ehrlich–Schwoebel barrier is the descent's saddle less that of the terrace's hop. Against 5 measured barriers along steps, r²SCAN+rVV10's median error is 35% (0.27 eV), and against 10 measured Ehrlich–Schwoebel barriers it is 0.15 eV (120% of their mean size), with 0.68 eV the worst. PBEsol's are 39% and 136%, and RPBE's 30% and 98%. Always guessing the median measured value would err by 18% and 0.05 eV (44%), so both miss our marks. It was noticed afterwards that one measured descent probably counts from a trap at the step's brink. Counted so, r²SCAN+rVV10's median error falls to 0.10 eV (85%), which still misses. Real steps have kinks, at which descent can be easier."], "members": [{"member": "Mg(0001)", "note": "Its own record lists a doubt, and the adatom is only metastable on the surface.", "r²SCAN+rVV10": -0.105, "RPBE": -0.143}, {"member": "Co(0001)", "note": "Its own record lists a doubt.", "RPBE": -0.013, "r²SCAN+rVV10": -0.006}, {"member": "fcc Co(111)", "note": "Its own record lists a doubt, and the adatom is only metastable on the surface.", "RPBE": -0.044, "r²SCAN+rVV10": 0.123}, {"member": "Cu(111)", "note": "Its own record lists a doubt, and the adatom is only metastable on the surface.", "r²SCAN+rVV10": 0.178, "PBEsol": 0.056, "RPBE": 0.08}, {"member": "Ru(0001)", "note": "Its own record lists a doubt.", "PBEsol": 0.162, "r²SCAN+rVV10": 0.159, "RPBE": 0.147}, {"member": "Rh(111)", "note": "Its own record lists a doubt, and the adatom is only metastable on the surface.", "PBEsol": 0.177, "r²SCAN+rVV10": 0.154, "RPBE": 0.128}, {"member": "Pd(111)", "note": "Its own record lists a doubt, and the adatom is only metastable on the surface.", "PBEsol": 0.089, "r²SCAN+rVV10": -0.051, "RPBE": 0.069}, {"member": "Ag(111)", "note": "Its own record lists a doubt, and the adatom is only metastable on the surface.", "r²SCAN+rVV10": 0.112, "PBEsol": 0.057, "RPBE": 0.034}, {"member": "Re(0001)", "r²SCAN+rVV10": 0.647, "PBEsol": 0.603, "RPBE": 0.618}, {"member": "Os(0001)", "r²SCAN+rVV10": 0.598, "PBEsol": 0.57, "RPBE": 0.556}, {"member": "Ir(111)", "note": "Its own record lists a doubt, and the adatom is only metastable on the surface.", "r²SCAN+rVV10": -0.094, "PBEsol": -0.083, "RPBE": -0.05}, {"member": "Pt(111)", "note": "Its own record lists a doubt, and the adatom is only metastable on the surface.", "PBEsol": -0.082, "r²SCAN+rVV10": -0.105, "RPBE": -0.027}, {"member": "Au(111)", "note": "Its own record lists a doubt, and the adatom is only metastable on the surface.", "r²SCAN+rVV10": -0.007, "PBEsol": -0.126}], "agreement": {"margin": 0.02, "RPBE against r²SCAN+rVV10": {"on_each_member's_sign": {"agree": 9, "disagree": 2, "too_close_to_tell": 1}, "on_each_pair's_order": {"agree": 51, "disagree": 5, "too_close_to_tell": 10}, "mean_difference": -0.0212, "mean_absolute_difference_as_percent_of_the_mean_size": 31.7, "mean_absolute_difference_in_changes_between_members_as_percent_of_their_mean_size": 32.4}, "PBEsol against r²SCAN+rVV10": {"on_each_member's_sign": {"agree": 8, "disagree": 1, "too_close_to_tell": 1}, "on_each_pair's_order": {"agree": 35, "disagree": 6, "too_close_to_tell": 4}, "mean_difference": -0.0168, "mean_absolute_difference_as_percent_of_the_mean_size": 27.0, "mean_absolute_difference_in_changes_between_members_as_percent_of_their_mean_size": 29.6}}}, {"quantity": "energy at the step's foot, from the terrace, in eV", "methods_and_checks": ["Plane-wave PAW in the DFT code. Sites and paths were searched on a learned potential that was corrected to each member's first method, and were converged in every semilocal one, while any hybrid's values are single points. The steps lie only four to six rows apart, and wider terraces weren't tried. That, the slab's thinness and its k-mesh can each move a small value by a large part of itself. It is negative where the step's foot binds the adatom more strongly than the terrace does. It wasn't checked against measurements."], "members": [{"member": "Mg(0001)", "note": "Its own record lists a doubt, and the adatom is only metastable on the surface.", "r²SCAN+rVV10": -0.871, "PBEsol": -1.072, "RPBE": -0.824}, {"member": "Al(111)", "note": "Its own record lists a doubt, and the adatom is only metastable on the surface.", "r²SCAN+rVV10": -1.45, "PBEsol": -1.57, "RPBE": -1.39}, {"member": "Ti(0001)", "note": "Its own record lists a doubt, and the adatom is only metastable on the surface.", "PBEsol": -1.147, "r²SCAN+rVV10": -1.226, "RPBE": -1.036}, {"member": "Co(0001)", "note": "Its own record lists a doubt.", "RPBE": -0.649, "r²SCAN+rVV10": -0.807}, {"member": "fcc Co(111)", "note": "Its own record lists a doubt, and the adatom is only metastable on the surface.", "RPBE": -0.426, "r²SCAN+rVV10": -0.71}, {"member": "Cu(111)", "note": "Its own record lists a doubt, and the adatom is only metastable on the surface.", "r²SCAN+rVV10": -0.81, "PBEsol": -1.0, "RPBE": -0.723}, {"member": "Zr(0001)", "note": "Its own record lists a doubt, and the adatom is only metastable on the surface.", "PBEsol": -1.36, "r²SCAN+rVV10": -1.339, "RPBE": -1.211}, {"member": "Ru(0001)", "note": "Its own record lists a doubt.", "PBEsol": -0.716, "r²SCAN+rVV10": -0.641, "RPBE": -0.518}, {"member": "Rh(111)", "note": "Its own record lists a doubt, and the adatom is only metastable on the surface.", "PBEsol": -0.96, "r²SCAN+rVV10": -0.933, "RPBE": -0.75}, {"member": "Pd(111)", "note": "Its own record lists a doubt, and the adatom is only metastable on the surface.", "PBEsol": -1.508, "r²SCAN+rVV10": -1.419, "RPBE": -1.236}, {"member": "Ag(111)", "note": "Its own record lists a doubt, and the adatom is only metastable on the surface.", "r²SCAN+rVV10": -0.678, "PBEsol": -0.821, "RPBE": -0.552}, {"member": "Hf(0001)", "note": "Its own record lists a doubt, and the adatom is only metastable on the surface.", "PBEsol": -1.486}, {"member": "Re(0001)", "r²SCAN+rVV10": -0.815, "PBEsol": -0.851, "RPBE": -0.645}, {"member": "Os(0001)", "r²SCAN+rVV10": -0.687, "PBEsol": -0.776, "RPBE": -0.549}, {"member": "Ir(111)", "note": "Its own record lists a doubt, and the adatom is only metastable on the surface.", "r²SCAN+rVV10": -0.982, "PBEsol": -1.002, "RPBE": -0.724}, {"member": "Pt(111)", "note": "Its own record lists a doubt, and the adatom is only metastable on the surface.", "PBEsol": -1.177, "r²SCAN+rVV10": -1.137, "RPBE": -0.877}, {"member": "Au(111)", "note": "Its own record lists a doubt, and the adatom is only metastable on the surface.", "r²SCAN+rVV10": -0.873, "PBEsol": -1.063}], "agreement": {"margin": 0.02, "PBEsol against r²SCAN+rVV10": {"on_each_member's_sign": {"agree": 14, "disagree": 0}, "on_each_pair's_order": {"agree": 81, "disagree": 6, "too_close_to_tell": 4}, "mean_difference": -0.083, "mean_absolute_difference_as_percent_of_the_mean_size": 9.5, "mean_absolute_difference_in_changes_between_members_as_percent_of_their_mean_size": 28.6}, "RPBE against r²SCAN+rVV10": {"on_each_member's_sign": {"agree": 15, "disagree": 0}, "on_each_pair's_order": {"agree": 94, "disagree": 6, "too_close_to_tell": 5}, "mean_difference": 0.16, "mean_absolute_difference_as_percent_of_the_mean_size": 16.5, "mean_absolute_difference_in_changes_between_members_as_percent_of_their_mean_size": 25.4}}}, {"quantity": "adsorption energy at the step's foot, in eV", "methods_and_checks": ["Plane-wave PAW in the DFT code. Sites and paths were searched on a learned potential that was corrected to each member's first method, and were converged in every semilocal one, while any hybrid's values are single points. The steps lie only four to six rows apart, and wider terraces weren't tried. That, the slab's thinness and its k-mesh can each move a small value by a large part of itself. An adsorption energy is from the clean slab and the free atom, and is negative where the atom binds. Against 26 measured adsorption energies of metal atoms, nearly all on metals, r²SCAN+rVV10's median error is 26% (0.53 eV; always guessing the measured median gives 15%), and it binds too strongly in 21. That misses our mark of 10%."], "members": [{"member": "Mg(0001)", "note": "Its own record lists a doubt, and the adatom is only metastable on the surface.", "r²SCAN+rVV10": -2.572, "PBEsol": -3.059, "RPBE": -2.286}, {"member": "Al(111)", "note": "Its own record lists a doubt, and the adatom is only metastable on the surface.", "r²SCAN+rVV10": -4.014, "PBEsol": -5.246, "RPBE": -4.037}, {"member": "Ti(0001)", "note": "Its own record lists a doubt, and the adatom is only metastable on the surface.", "PBEsol": -6.607, "r²SCAN+rVV10": -5.289, "RPBE": -5.137}, {"member": "Co(0001)", "note": "Its own record lists a doubt.", "RPBE": -4.064, "r²SCAN+rVV10": -4.108}, {"member": "fcc Co(111)", "note": "Its own record lists a doubt, and the adatom is only metastable on the surface.", "RPBE": -3.925, "r²SCAN+rVV10": -4.158}, {"member": "Cu(111)", "note": "Its own record lists a doubt, and the adatom is only metastable on the surface.", "r²SCAN+rVV10": -3.328, "PBEsol": -3.891, "RPBE": -2.737}, {"member": "Zr(0001)", "note": "Its own record lists a doubt, and the adatom is only metastable on the surface.", "PBEsol": -6.257, "r²SCAN+rVV10": -5.015, "RPBE": -4.925}, {"member": "Ru(0001)", "note": "Its own record lists a doubt.", "PBEsol": -6.605, "r²SCAN+rVV10": -5.469, "RPBE": -5.112}, {"member": "Rh(111)", "note": "Its own record lists a doubt, and the adatom is only metastable on the surface.", "PBEsol": -6.625, "r²SCAN+rVV10": -5.522, "RPBE": -5.095}, {"member": "Pd(111)", "note": "Its own record lists a doubt, and the adatom is only metastable on the surface.", "PBEsol": -6.085, "r²SCAN+rVV10": -4.775, "RPBE": -4.45}, {"member": "Ag(111)", "note": "Its own record lists a doubt, and the adatom is only metastable on the surface.", "r²SCAN+rVV10": -2.64, "PBEsol": -3.068, "RPBE": -2.033}, {"member": "Hf(0001)", "note": "Its own record lists a doubt, and the adatom is only metastable on the surface.", "PBEsol": -6.222, "r²SCAN+rVV10": -5.045, "RPBE": -4.883}, {"member": "Re(0001)", "r²SCAN+rVV10": -5.581, "PBEsol": -6.679, "RPBE": -5.237}, {"member": "Os(0001)", "r²SCAN+rVV10": -5.665, "PBEsol": -6.768, "RPBE": -5.296}, {"member": "Ir(111)", "note": "Its own record lists a doubt, and the adatom is only metastable on the surface.", "r²SCAN+rVV10": -5.899, "PBEsol": -6.939, "RPBE": -5.421}, {"member": "Pt(111)", "note": "Its own record lists a doubt, and the adatom is only metastable on the surface.", "PBEsol": -6.514, "r²SCAN+rVV10": -5.44, "RPBE": -5.012}, {"member": "Au(111)", "note": "Its own record lists a doubt, and the adatom is only metastable on the surface.", "r²SCAN+rVV10": -3.439, "PBEsol": -3.997}], "agreement": {"margin": 0.02, "all methods": {"on_each_member's_sign": {"agree": 17, "disagree": 0}, "on_each_pair's_order": {"agree": 126, "disagree": 7, "too_close_to_tell": 1}}, "RPBE against r²SCAN+rVV10": {"on_each_member's_sign": {"agree": 16, "disagree": 0}, "on_each_pair's_order": {"agree": 112, "disagree": 7, "too_close_to_tell": 1}, "mean_difference": 0.304, "mean_absolute_difference_as_percent_of_the_mean_size": 6.6, "mean_absolute_difference_in_changes_between_members_as_percent_of_their_mean_size": 18.0}, "PBEsol against r²SCAN+rVV10": {"on_each_member's_sign": {"agree": 15, "disagree": 0}, "on_each_pair's_order": {"agree": 99, "disagree": 2, "too_close_to_tell": 4}, "mean_difference": -0.991, "mean_absolute_difference_as_percent_of_the_mean_size": 21.3, "mean_absolute_difference_in_changes_between_members_as_percent_of_their_mean_size": 26.6}}}]}